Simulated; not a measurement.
{"material": "amorphous Ge₄₃Se₅₇", "family": "infrared chalcogenide glasses", "design": {"base": "Se", "second": "Ge", "second_percent": 43, "third": null, "third_percent": 0, "fourth": null, "fourth_percent": 0}, "nominal_atomic_percent": {"Ge": 43.0, "Se": 57.0}, "method": "A learned potential (a NEP) cooled 6 melts of about 100 atoms (starting temperature 1200 K) at 0.7 K/ps, under 0.3 GPa, and another, PET-MAD, annealed them. r²SCAN+rVV10 then relaxed each glass's atoms and volume at 0 K. The melts were cooled under a load, which was chosen to bring six trial glasses near their measured densities. So fast a quench leaves more disorder than a real glass has, and the composition may really crystallise or unmix. VASP then calculated the cells in r²SCAN+rVV10 at one k-point, without spin. A cell counts as relaxed if no force is over 0.15 eV/Å. A learned potential proposes how the ions follow a strain or a field, and directions in which it slides are pinned. That can leave one cell's modulus a fifth too high. The moduli are Voigt's averages, an upper bound. Neighbours are counted within 0.4 Å of the sum of their covalent radii but not across four-membered rings, and their means are over the atoms. The mean bond length averages each kind of bond's median. The formation energy is from the elements' crystals and molecules, whose runs had their own cutoff and k-meshes, with no correction. The electrons' responses are plain r²SCAN's. The spectrum is of independent electrons on a finer mesh, with the empty bands raised by HSE06's shift. Tauc's line is fitted where α is 100,000 to 400,000 per cm. The index is at 1550 nm, from that spectrum alone. The index leaves out the defects' absorption, below the Tauc gap or under 0.25 eV in r²SCAN. A nearly gapless cell's index can be a fifth from the others'.", "check_against_measurements": {"summary": "Against measurements on chalcogenide films and glasses, this method's mean error, and its root-mean-square error in a change, were: density 3% low and 4% (32 cases, and 1 with no value); Young's modulus 14% low and 20% (32 cases); index 7% high and 11% (18 cases); dielectric constant κ 4% high and 24% (8 cases, and 2 with no value); Tauc gap 22% low and 29% (27 cases). Over amorphous materials of all sorts, they were 1% high and 2% for 50 bond lengths, and 1% high and 13% for 53 coordination numbers. Between like materials the Tauc gap did no better than predicting no change. There were too few cases to judge dielectric constant κ. No formation energy or thermal conductivity was compared.", "properties": {"density": {"bar": "met", "least_change_taken_as_resolved": "10%"}, "Young's modulus": {"bar": "missed, with an error in a change of 20%, against a bar of 13% and 44% for predicting no change", "least_change_taken_as_resolved": "22%"}, "refractive index": {"bar": "missed, with an error in a change of 11%, against a bar of 3.5% and 22% for predicting no change", "least_change_taken_as_resolved": "13%"}, "mean bond length": {"bar": "missed, with an error in a change of 2.7% among films, against a bar of 2% and 22% for predicting no change", "least_change_taken_as_resolved": "4%"}, "mean coordination number": {"bar": "missed, with an error in a change of 13% (15% among films), against a bar of 10% and 69% for predicting no change", "least_change_taken_as_resolved": "17%"}}, "failed": {"Tauc gap, between like materials": "an error in a change of 29%, against a bar of 9% and 24% for predicting no change"}}, "remarks": ["Tauc's line is fitted to the cells' mean r²SCAN spectrum of independent electrons, raised by that much, where α is 100,000 to 400,000 cm⁻¹."], "density_g_per_cm3": {"mean": 4.59, "standard_error": 0.029, "cells": 6}, "youngs_modulus_gpa": {"mean": 24.679, "standard_error": 1.043, "cells": 6}, "refractive_index": {"mean": 3.022, "standard_error": 0.036, "cells": 4}, "static_dielectric_constant": {"mean": 16.135, "standard_error": 1.168, "cells": 4}, "tauc_gap_ev": {"mean": 1.198, "standard_error": 0.065, "cells": 4}, "mean_coordination": {"mean": 2.837, "standard_error": 0.012, "cells": 6}, "mean_bond_length_angstrom": {"mean": 2.448, "standard_error": 0.007, "cells": 6}, "formation_energy_ev_per_atom": {"mean": -0.162, "standard_error": 0.002, "cells": 6}, "reuss_lower_bound_on_youngs_modulus_gpa": 22.667, "neighbours": {"Ge": {"Ge": {"number": 0.426, "median_distance_angstrom": 2.543}, "Se": {"number": 3.085, "median_distance_angstrom": 2.442}}, "Se": {"Ge": {"number": 2.327, "median_distance_angstrom": 2.442}}}, "spectrum": {"note": "Near and below the gap it includes the defect states that so fast a quench leaves.", "photon_energy_ev": [0.2, 0.7, 1.2, 1.7, 2.2, 2.7, 3.2, 3.7, 4.2], "epsilon_2": [0.0, 0.0, 0.35, 1.85, 4.254, 6.335, 7.741, 8.882, 10.212]}, "notes_on_the_results": {"remarks": ["HSE06's highest filled and lowest empty levels at Γ, which may be a defect's, lie 1.56, 1.06, 1.17, 1.38 eV apart in the cells. It puts the six levels on each side of the gap 0.44 eV further apart, on average, than r²SCAN does.", "The cells' own indices are 2.969, 3.126, 3.013, 2.980, and those cells' mean density is 4.592 g/cm³."]}, "run_times": ["melt and quench on a learned NEP in LAMMPS, and an anneal on PET-MAD-S 1.6, 6 runs (100 atoms): 814 to 898 s each on 4 vCPUs (Intel Xeon).", "r²SCAN+rVV10 relaxation in VASP, 6 runs (100 atoms): 328 to 1,260 s each on 16 vCPUs (AMD EPYC, Intel Xeon).", "r²SCAN response to a field in VASP, 4 runs (100 atoms): 1,115 to 2,307 s each on 16 vCPUs (AMD EPYC, Intel Xeon).", "r²SCAN+rVV10 force constants in VASP, 4 runs (100 atoms): 398 to 4,824 s each on 16 vCPUs (AMD EPYC, Intel Xeon).", "r²SCAN+rVV10 elastic constants in VASP, 6 runs (100 atoms): 654 to 1,059 s each on 16 vCPUs (AMD EPYC, Intel Xeon).", "HSE06 levels in VASP, 4 runs (100 atoms): 117 to 226 s each on 16 vCPUs (AMD EPYC, Intel Xeon).", "r²SCAN optical spectrum in VASP, 4 runs (100 atoms): 336 to 565 s each on 16 vCPUs (AMD EPYC, Intel Xeon)."]}